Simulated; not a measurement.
{"formula": "Te6O11Br2", "space_group": "Cmcm", "property": "spin–orbit splittings at the band edges", "method": {"name": "r²SCAN with spin–orbit coupling", "program": "dft", "known_error": "In our tests on 11 semiconductors with no atom heavier than tellurium, r²SCAN's split-off energies were typically 5% under the measured ones (in Carrier and Wei, arXiv:cond-mat/0403409), while its gaps are usually too narrow, and its spin splittings have had only one test against measurement (Sakano et al., arXiv:1205.3005)."}, "notes": ["The bands, and so the gap, were made self-consistent with spin–orbit coupling, with no atom moved.", "The crystal has an inversion, which with time reversal keeps every level twofold, so no band's spins are split.", "The remaining notes are on the crystal's structure and ground state.", "The gap in r²SCAN+rVV10 is typically 20 to 30% too narrow, by our tests.", "With spin–orbit coupling a gap in r²SCAN+rVV10 is usually too narrow, so it needn't be nearer the real one than the gap without."], "caution": "Some of these results are doubtful; see the notes after them.", "structure": {"cell": {"a": 11.804, "b": 6.886, "c": 15.523}, "sites": [["Te", "8f", 0, 0.0733, 0.1399], ["Te", "16h", 0.1561, 0.37, 0.5861], ["Br", "8g", 0.1707, 0.3125, 0.25], ["O", "4c", 0, 0.9334, 0.25], ["O", "8f", 0, 0.4225, 0.6135], ["O", "16h", 0.1194, 0.0802, 0.5941], ["O", "16h", 0.1501, 0.3353, 0.0358]], "relaxed_in": "r²SCAN+rVV10", "starting_structure": "a measured one from the Crystallography Open Database"}, "values": {"r²SCAN_gap_without_the_coupling_eV": 3.09, "r²SCAN_gap_with_the_coupling_eV": 2.97, "valence_top_at": "Γ", "conduction_bottom_at": "Γ", "valence_spin_splitting_meV": 0, "valence_spin_splitting_coefficient_α_eV_Å": 0, "conduction_spin_splitting_meV": 0, "conduction_spin_splitting_coefficient_α_eV_Å": 0}, "ground_state": {"method": "r²SCAN+rVV10", "program": "dft", "energy_above_hull_meV_per_atom": 0, "magnetic_order": "none"}, "notes_on_the_results": {"notes": ["Without the coupling, the valence edge at Γ has three levels within 196 meV. With it, the second pair of levels there lies 162 meV lower than the first, and the third 251 meV lower. The closest fit to one threefold level has a split-off energy of 114 meV. That doesn't count as a value, since without the coupling another level lies only 176 meV beyond them, and may be among those pairs.", "Without the coupling, the conduction edge isn't a threefold level that lies clear of the other bands, so it gets no split-off energy.", "The remaining notes are on the crystal's structure and ground state.", "The ground state's band edges weren't searched for again with spin–orbit coupling, so its gap with that may be too wide."]}, "run_times": {"this_property": ["r²SCAN single point (38 atoms, 16 k-points): 18 s on 4 vCPUs (AMD EPYC).", "r²SCAN single point (38 atoms, 64 k-points): 15 s on 16 vCPUs (AMD EPYC).", "r²SCAN single point with band energies, 2 runs (38 atoms, 16 k-points): 11 s (bands at 5 k-points) and 21 s (bands at 46 k-points) on 16 vCPUs.", "r²SCAN+SOC single point with band energies (38 atoms, 16 k-points, with a search for the band edges over many further k-points): 43 s on 16 vCPUs (AMD EPYC).", "Together these used 25 vCPU-minutes."]}}